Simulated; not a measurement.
{"formula": "Fe7Al2", "space_group": "P-3m1", "property": "surface energy and work function", "of": {"face": "(1 0 -1 0)", "terminations": ["3 Fe, with Fe2Al at 1.18 Å beneath it as cut", "Fe2Al, with Fe2Al at 1.18 Å beneath it as cut"]}, "method": {"name": "r²SCAN on a slab", "program": "dft", "known_error": "In our r²SCAN tests on four faces of Fe and Ni, work functions were 0.25 to 1.0 eV too low, and Fe's mean surface energy matched measurement; other magnets' are untested."}, "notes": ["The slab was started in the crystal's magnetic order, and no other was tried at the face.", "The surface stress is rough: in our test on one face of a metal, it went from 0.8 to 1.9 N/m with the mesh and the thickness.", "The moments are sizes, for each element's outermost atoms, however deep those lie. Each is within a sphere whose radius is about 0.4 of its atom's shortest bond, so a change in that bond at the face changes the value by that alone.", "The cut breaks 36.0 Fe–Fe (2.46 to 2.92 Å) and 32.7 Fe–Al (2.50 to 2.92 Å) bonds per nm², for the two new faces together.", "The slab's two sides differ, so its energy and stress are their means, and any pair of numbers is in the order of the terminations.", "The slab is bare and stoichiometric. A learned potential (PET-OMat) chose its cut and starting positions, from which r²SCAN relaxed it, with its middle held. A reconstruction may have been missed, and no other thickness was tried.", "The remaining notes are on the crystal's structure and ground state.", "r²SCAN puts the magnetic metals Cr, Fe and Co too low in energy beside many of their compounds, so one that has been made can seem unstable, most of all where that element is among its competing phases.", "r²SCAN can give a metal moments that are too large, or that the real one lacks, and can choose the wrong order."], "values": {"mean_surface_energy_J_per_m2": 2.49, "work_function_eV": [3.9, 4.1], "mean_tensile_surface_stress_averaged_over_directions_N_per_m": 1.0, "outer_atoms_move_out_from_slab_middle_A": [{"Fe": {"least": -0.19, "greatest": 0.03}}, {"Fe": -0.13, "Al": -0.07}], "moment_within_spheres_of_topmost_atoms_μB": [{"Fe": 2.92}, {"Fe": 2.83}], "their_moment_within_spheres_in_the_crystal_μB": [{"Fe": 2.58}, {"Fe": 2.65}]}, "structure": {"cell": {"a": 4.098, "c": 7.458}, "sites": [["Fe", "1a", 0, 0, 0], ["Fe", "2c", 0, 0, 0.3398], ["Fe", "2d", "1/3", "2/3", 0.1058], ["Fe", "2d", "1/3", "2/3", 0.4315], ["Al", "2d", "1/3", "2/3", 0.7704]], "relaxed_in": "r²SCAN", "starting_structure": "a guess, made by putting other elements into another crystal's structure, and relaxing or resizing it with learned potentials", "slab": {"atoms": 27, "thickness_A": 10.6, "surface_cell": {"a": 4.1, "b": 7.46, "gamma": 90.0}}}, "ground_state": {"method": "r²SCAN", "program": "dft", "energy_above_hull_meV_per_atom": 9, "magnetic_order": "ferromagnetic"}, "notes_on_the_results": {"notes": ["Another cut of this face gives 2.49 J/m²."]}, "run_times": {"this_property": ["The learned potential PET-OMat, first guess at the structure, which DFT may not use (9 atoms): 8 s on 4 vCPUs (AMD EPYC).", "The learned potential PET-OMat, screening and relaxations of candidate slabs, 3 runs (at most 96 atoms): from 35 s (1 face) to 2.5 min (14 faces) on 16 vCPUs (AMD EPYC), summing to 4.3 min.", "r²SCAN relaxation in a fixed cell, 5 runs (spin-polarised, cell with vacuum): from 29 s (18 atoms, 81 k-points, 5 steps) to 3.2 min (54 atoms, 25 k-points, 4 steps) on 16 vCPUs (AMD EPYC), summing to 9.3 min.", "r²SCAN single point, 10 runs (spin-polarised): from 15 s (9 atoms, 1,764 k-points) to 4.3 min (54 atoms, 56 k-points, cell with vacuum) on 16 vCPUs (AMD EPYC), summing to 18 min.", "Together these used 8.5 vCPU-hours.", "These runs were for 5 cuts of its faces together."]}}